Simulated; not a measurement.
{"film": "amorphous InGaZnO₄ of low density (5.53 g/cm³)", "defect": "one added H", "series": "Added H atoms in amorphous InGaZnO₄ of low density (5.53 g/cm³), from site to site", "method": "Plane-wave PAW DFT in our DFT code, at the one k-point (¼, ¼, ¼) and at the film's own fixed lattice. r²SCAN found the structures, with the middle of a smooth cutoff at 330 eV in the searches and then at 540 eV. HSE06, DD-PBE0 and HISS are single points at those structures, at 510 eV. DD-PBE0 has 1/ε∞ = 0.292 of exact exchange, by the film's calculated ε∞, and HISS is a double range-separated hybrid. An even number of electrons was relaxed without spin, and then tested for a lower magnetic state in r²SCAN, but in the hybrids only at saddles with a narrow gap. \"HSE06, relaxed\" is no single point, but has each structure converged again in HSE06. At each charge DFT relaxed starting structures about the site, and for a full shell that stayed there a learned potential proposed more. The lowest form at the site was taken, which needn't be the lowest in the cell. Where hops were searched, it then settled, step by step, into any lower minimum that it reaches with its electrons kept, either over less than 0.2 eV or, if that minimum is no hop away, by a way no higher than its lowest hop. Values are for the settled form unless they say otherwise. H was searched throughout one sphere, of radius 3.5 Å about an O, so its forms lie at different places. At +1 it's a hydroxyl. At −1 it was searched as H⁻ on metal, and separately as a hydroxyl beside two electrons that metals trap within 4.2 Å of the H, and a level takes the lower of those in each method unless it says otherwise. That second search mostly began by drawing two metals together as the O between them made way. It had no learned potential, hops or settling, so how fast its form arises is unknown, and charge 0 wasn't started from it. A formation energy has the Fermi level at the conduction edge, counts O from ½O₂ and H from ½H₂ at rest, and has Kumagai and Oba's correction for a charge's images. A level (q/q′) is the Fermi level at which those charges tie. Levels are counted from the same method's conduction edge in the perfect cell, with its atoms at rest, so a negative one is in the gap and a positive one in the band. That edge is at Γ, from a 2×2×2 mesh. Electrons that spread over more than a quarter of the atoms are the band's, and give no value. Atoms' shares and charges, lengths and harmonic wavenumbers are r²SCAN's. A free energy adds the ideal gas and three modes for each atom that comes or goes, and no other change in the film's vibrations or edges. To see whether the glass itself had relaxed, each full shell's form was undone, with any missing O put back in the best of up to 25 holes. A form one hop away wasn't, and may include such a gain. It's the end of one of the lowest few hops, and others may end lower. In, Ga and Zn count as bonded to O within 2.65, 2.35 and 2.5 Å, and to H within 2.45, 2.2 and 2.25. A bond to O is broken or made if it passes that by 0.15 Å on both sides. Coordinates are in Å from the O, the vacant site, the H or the middle of two H.", "film's_making": "The film is modelled by 8 cubic, periodic and stoichiometric cells of 168 atoms, with no surface and no hydrogen of their own. A learned potential cooled each from a melt, at 10 K/ps from 1,900 to 700 K, in a swollen box that it then released, which left it less dense, with wider voids. r²SCAN relaxed the cells to zero pressure, though a cube keeps a shear stress of about 1 GPa, and aged them: it put a vacancy (neutral, and +2) or a proton at each O, or a hydride beside each metal atom, relaxed, undid that and relaxed again, and kept any form that was over 0.04 eV lower with no O–O or metal–metal bond. A wider search can still find lower ones. A sputtered or ALD film isn't made so, and its structure may differ.", "known_errors": "At 34 sites r²SCAN's search was repeated with twice the effort and another seed. Of their 60 forms, 49 kept their energy within 0.05 eV. Seven came out lower, by up to 0.4 eV (about 30% of r²SCAN's gap), and four higher, by up to 0.75. Forms in five compositions were relaxed again in cells eight times as large, in r²SCAN at the lower cutoff and with no new search. Some bare vacancies then gave their electrons to the band, and fell by 0.4 to 1.5 eV (30% of r²SCAN's gap or more), so the small cell can hold forms that a film wouldn't. They were all three neutral ones whose filled level lay within 0.3 eV of the conduction edge, three of 13 from there to 0.7, and seven of nine at +1 within 0.6, but none of 13 deeper forms. With electrons kept at the defect, 39 levels moved by 0.05 eV (root mean square; 4% of that gap), and 81 formation energies by 0.06, but 20 others, in which more than five atoms move over 0.5 Å, by 0.18 (15%). At the same structures, 16 r²SCAN levels differed in VASP by 0.04 eV, and 40 formation energies by 0.07 (root mean squares; 3 and 5% of the gap). From each method's conduction edge, 29 levels lay on average 0.57 eV higher in r²SCAN than in the RPA with G₀W₀'s edge, and 0.40 higher in HSE06 (19 and 14% of G₀W₀'s gap). DD-PBE0's and HISS's differed from the RPA's by 2 and 5% of it (root mean squares), though their gaps are 17% wider. Those tests were made before the hydroxyl was searched at −1. With about twice the starts its energy stayed within 0.05 eV at 17 of 24 sites, fell at six, by up to 0.3 eV (about 25% of r²SCAN's gap), and rose at one, by 0.4. A site then also starts from the whole cell's other minima, which lowered about one in eight, by a median of 0.3 eV and up to 1.2. Others may be missed by as much. In cells eight times as large, 20 forms with two electrons trapped beside one H were relaxed again too. Five of the nine whose filled level lay over r²SCAN's conduction edge or within 0.3 eV of it gave them to the band, but none of 11 deeper ones. With their electrons kept, their levels moved by 0.05 eV (root mean square; 3% of r²SCAN's gap). With the hydroxyl, 13 r²SCAN levels differed in VASP by 0.02 eV (2% of the gap), and 11 lay on average 0.57 eV over the RPA's, HSE06's 0.36 over, DD-PBE0's 0.04 under and HISS's 0.06 over (19, 12, 1 and 2% of G₀W₀'s gap). The correction for images puts its whole charge at the H, which by a model of two point charges lowers its level by about 0.02 eV.", "lab_check": "We found no measured thermodynamic level or formation energy of this defect in an amorphous film, so those and their trends with composition are unchecked. r²SCAN and HSE06 make H a shallow donor in crystalline ZnO, In₂O₃ and β-Ga₂O₃, as H or muonium is observed to be, while DD-PBE0 and HISS put its (+1/−1) level 0.3 eV under β-Ga₂O₃'s conduction edge. In dense amorphous InGaZnO₄ each method makes the lowest H⁺ stabler than the lowest H⁻ up to the conduction edge, in all eight cells, and in HSE06 no neutral atom was stable at any of 58 sites, as measured carriers and muons imply. A hydroxyl beside two trapped electrons, which was searched after that check, is stabler than the cell's lowest H⁺ at the edge in one of them in DD-PBE0 and HISS, and in none in r²SCAN or HSE06. With no bar set, H⁻'s filled level there (at the 50 or so sites where it stood out from the valence band) was on average 27% shallower in HSE06 than a measured state that grows with H but may be OH's, and 3 to 6% deeper in HISS and DD-PBE0. Five of hydrogen's harmonic wavenumbers in crystalline ZnO and In₂O₃ were 5.3% from measured ones in r²SCAN (root mean square, with the stretches' anharmonicity taken out), which just misses our bar of 5%. HSE06's gap of amorphous InGaZnO₄ is 21% under measured ones, and DD-PBE0's and HISS's are 8 to 9% over.", "cell": {"atoms": "In24 Ga24 Zn24 O96", "side_Å": 13.19, "film's_density_g/cm³": 5.53}, "site": "cell 8, site 142, an O that was chosen at random, apart from its cell's others", "cell's_gap_eV": {"r²SCAN": 1.25, "HSE06": 2.37, "DD-PBE0": 3.49, "HISS": 3.29, "HSE06, relaxed": 2.42}, "calculated_static_permittivity_in_the_correction": 11.0, "charges": [{"charge": "+1", "starting_structures": "54, of which 3 went to another place or bonding", "hydrogen_is": "a hydroxyl", "hydrogen": [{"nearest_O_Å": 0.968, "next_O_Å": 2.88, "between_those_O_Å": 3.13, "nearest_O's_metals": "Zn at 2.03 Å (4 O), Zn at 2.05 Å (4 O), In at 2.47 Å (6 O)", "Bader_charge_e": 0.57}], "from_the_chosen_site_Å": 3.3, "film's_change": {"furthest_move": "Zn by 0.26 Å"}, "atoms_within_3.5_Å_xyz": "H 0.00 0.00 0.00; O 0.54 -0.26 -0.76; Zn -0.11 1.01 -2.24; Zn -0.17 -2.00 -1.51; In 2.32 -1.52 0.41; O -1.17 2.32 -1.24; O 1.78 -0.59 2.27; O 0.97 -2.94 -0.19; O -3.16 -0.19 -0.17; O -1.89 1.56 2.18; O -1.86 -2.59 -0.78; Zn 2.46 1.35 1.86", "H's_wavenumbers_cm⁻¹": [3730, 812, 690], "formation_energy_eV": {"r²SCAN": -1.15, "HSE06": -1.02, "DD-PBE0": -0.6, "HISS": -0.81, "HSE06, relaxed": -0.98}, "of_which_the_images'_correction_in_r²SCAN_eV": 0.14, "to_add_for_a_free_energy_eV": {"for its H, against 0.05 bar of H₂": {"100 °C": 0.44, "250 °C": 0.56}}}, {"charge": "0", "searched_without": "any start from the hydroxyl beside trapped electrons, which with one electron may be a form too, and the lowest", "starting_structures": "2, of which 1 gave electrons to the conduction band", "hydrogen_is": "H on metal", "hydrogen": [{"nearest_O_Å": 2.375, "its_metals": "Zn at 1.73 Å (4 O), Zn at 1.76 Å (3 O)", "Bader_charge_e": -0.25}], "from_the_chosen_site_Å": 2.85, "film's_change": {"furthest_move": "O by 1.15 Å", "move_over_0.5_Å": "1 O and 2 Zn", "bonds_broken": "2 Zn–O", "bonds_made": "1 In–O and 1 Zn–O"}, "formation_energy_eV": {"r²SCAN": 1.8, "HSE06": 2.18, "DD-PBE0": 2.24, "HISS": 2.32, "HSE06, relaxed": 2.16}}, {"charge": "−1", "searched_as": "H⁻ on metal", "starting_structures": "45, of which 12 went to another place or bonding and 2 gave electrons to the conduction band", "hydrogen_is": "H on metal", "hydrogen": [{"nearest_O_Å": 2.584, "its_metals": "Ga at 1.74 Å (4 O), Zn at 1.83 Å (3 O), Zn at 2.14 Å (4 O)", "Bader_charge_e": -0.48}], "from_the_chosen_site_Å": 2.82, "film's_change": {"furthest_move": "O by 1.60 Å", "move_over_0.5_Å": "1 O and 2 Zn", "bonds_broken": "2 Zn–O", "bonds_made": "1 In–O and 1 Zn–O"}, "atoms_within_3.5_Å_xyz": "H 0.00 0.00 0.00; Ga -1.72 0.24 0.07; Zn 1.33 1.13 0.56; Zn 1.10 -1.67 0.77; O -1.56 1.59 -1.31; O 2.01 -0.20 1.69; O -2.16 -1.43 -0.62; O -1.91 0.18 1.99; O 0.16 2.59 1.04; O -0.64 -2.39 1.45; O 1.59 -2.48 -0.94; Zn -1.04 0.85 -3.02; O 2.60 1.99 -0.62", "H's_wavenumbers_cm⁻¹": [1368, 908, 723], "highest_filled_Kohn–Sham_level_with_over_8%_on_H,_where_near_or_over_the_valence_edge_eV": {"r²SCAN": -0.99, "HSE06": -1.98, "DD-PBE0": -3.05, "HISS": -2.75, "HSE06, relaxed": -2.03}, "formation_energy_eV": {"r²SCAN": 1.0, "HSE06": 0.87, "DD-PBE0": 0.41, "HISS": 0.51, "HSE06, relaxed": 0.84}, "of_which_the_images'_correction_in_r²SCAN_eV": 0.12, "a_lower_form_one_hop_away": {"hop": "H moves among the metals", "barrier_in_r²SCAN_eV": 0.54, "formation_energy_eV": {"r²SCAN": 0.86, "HSE06": 0.83, "DD-PBE0": 0.38, "HISS": 0.5, "HSE06, relaxed": 0.8}}, "to_add_for_a_free_energy_eV": {"for its H, against 0.05 bar of H₂": {"100 °C": 0.3}}}, {"charge": "−1", "searched_as": "a hydroxyl beside two trapped electrons", "starting_structures": "90, of which 37 gave electrons to the conduction band and 27 went to another place or bonding", "hydrogen_is": "a hydroxyl", "hydrogen": [{"nearest_O_Å": 1.021, "next_O_Å": 1.56, "between_those_O_Å": 2.57, "nearest_O's_metals": "Ga at 1.90 Å (4 O), Ga at 1.97 Å (6 O)", "Bader_charge_e": 0.63}], "trapped_electrons": {"of_the_highest_filled_level": "In with 3 O has 29% (and gains 0.85 e), In with 4 O has 8% (and gains 0.25 e)", "closest_of_those_metals": "In–In at 3.05 Å, against 3.81 in the perfect film"}, "from_the_chosen_site_Å": 2.85, "film's_change": {"furthest_move": "O by 2.59 Å", "move_over_0.5_Å": "6 O, 2 In and 1 Ga", "bonds_broken": "6 In–O, 1 Ga–O and 2 Zn–O", "bonds_made": "3 In–O and 3 Ga–O"}, "atoms_within_3.5_Å_xyz": "H 0.00 0.00 0.00; O -0.59 -0.14 0.82; O 1.01 0.11 -1.18; Ga 0.50 0.36 2.29; Ga -2.17 -1.19 0.27; Zn 0.28 -1.51 -2.00; Zn 0.62 1.65 -2.09; O 2.22 0.03 1.73; O -1.42 -2.12 -1.21; O -2.59 0.77 -0.86; In 2.69 -0.94 -0.15; O 1.36 -2.47 -0.64; O 0.86 2.19 2.23", "H's_wavenumbers_cm⁻¹": [2631, 1360, 969], "trapped_electrons'_Kohn–Sham_level_eV": {"r²SCAN": -0.63, "HSE06": -1.21, "DD-PBE0": -2.15, "HISS": -1.66, "HSE06, relaxed": -1.25}, "formation_energy_eV": {"r²SCAN": 0.24, "HSE06": -0.03, "DD-PBE0": -0.45, "HISS": -0.21, "HSE06, relaxed": -0.08}, "of_which_the_images'_correction_in_r²SCAN_eV": 0.05, "relaxed_at_+1,_in_r²SCAN_at_the_lower_cutoff": {"over_the_form_given_at_+1_eV": 0.97, "film's_furthest_atom_from_its_first_place_Å": 2.68}}], "level_(+1/−1)_from_the_conduction_edge_eV": {"r²SCAN": 0.69, "HSE06": 0.49, "DD-PBE0": 0.08, "HISS": 0.3, "HSE06, relaxed": 0.45}, "that_level_with_each_form_at_−1_eV": {"searched as H⁻ on metal": {"r²SCAN": 1.07, "HSE06": 0.94, "DD-PBE0": 0.5, "HISS": 0.66, "HSE06, relaxed": 0.91}, "searched as a hydroxyl beside two trapped electrons": {"r²SCAN": 0.69, "HSE06": 0.49, "DD-PBE0": 0.08, "HISS": 0.3, "HSE06, relaxed": 0.45}}, "that_level_with_the_lower_forms_one_hop_away_eV": {"r²SCAN": 0.69, "HSE06": 0.49, "DD-PBE0": 0.08, "HISS": 0.3, "HSE06, relaxed": 0.45}, "stable_charge_at_the_conduction_edge,_before_any_hop": {"r²SCAN": "+1", "HSE06": "+1", "DD-PBE0": "+1", "HISS": "+1", "HSE06, relaxed": "+1"}, "those_methods_agree_on_it": true, "repeats": [{"method": "r²SCAN in VASP 6.6.1, with its usual PAW potentials (In_d, Ga_d, Zn, O and H), at 600 eV and at the same k-point and structures. Where a filled level lies within 0.5 eV of the conduction edge, the lower of a singlet and a triplet is taken. A charged cell's PBEsol start warns of BRMIX, as it begins from neutral atoms. The gases, the alignment, the gap and the edge are VASP's own, the last two from a run at Γ alone.", "cell's_gap_eV": 1.2, "formation_energy_by_charge,_with_the_first_form_at_−1_eV": {"+1": -1.1, "−1": 0.96}, "level_(+1/−1)_with_the_first_form_at_−1,_from_the_conduction_edge_eV": 1.03}], "notes": ["In the first form at −1, the film doesn't go back once the defect is undone, but in r²SCAN stays 0.14 eV over where it began.", "In the second form at −1, the film doesn't go back once the defect is undone, but in r²SCAN stays 1.32 eV over where it began."], "note_on_the_runs": "A run of rough relaxations has up to four, with the time of all and the steps of the longest.", "run_times": ["rough r²SCAN relaxations of a search, in our DFT code, 31 runs (168 to 169 atoms): 42 to 547 s each on 8 vCPUs (AMD EPYC).", "relaxations with a learned potential, and not DFT, 2 runs (169 atoms): 3 to 8 s each on one shared H100.", "r²SCAN relaxation and single point, in our DFT code, 7 runs (168 to 169 atoms): 220 to 890 s each on 8 vCPUs (AMD EPYC, Intel Xeon).", "single points in HSE06, DD-PBE0, HISS, with the search for lower states, in our DFT code, 4 runs (168 to 169 atoms): 40 to 141 s each on one H200.", "HSE06 relaxation and single point, in our DFT code, 4 runs (168 to 169 atoms): 27 to 57 s each on one H200.", "r²SCAN force constants by finite differences, in our DFT code, 3 runs (169 atoms): 190 to 627 s each on 8 vCPUs (AMD EPYC, Intel Xeon).", "the molecule H₂ in each method, in our DFT code (2 atoms): 53 s on one H200.", "rough r²SCAN relaxations of a search, in our DFT code, 26 runs (168 to 169 atoms): 155 to 2,690 s each on 4 vCPUs (AMD EPYC, Intel Xeon).", "single points in HSE06, DD-PBE0, HISS, with the search for lower states, in our DFT code (169 atoms): 48 s on one H100.", "HSE06 relaxation and single point, in our DFT code (169 atoms): 25 s on one H100.", "single points in r²SCAN, HSE06, DD-PBE0, HISS, with the search for lower states, in our DFT code (168 atoms): 132 s on one H200.", "single points in HSE06, with the search for lower states, in our DFT code (168 atoms): 52 s on one H200."]}